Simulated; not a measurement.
{"formula": "IrAl3", "space_group": "P4_2/mnm", "property": "optical response and colour of a metal", "method": {"name": "r²SCAN", "program": "dft", "known_error": "In our tests on 21 metals, its reflectance near 633 nm missed the measured one by 4 percentage points in the median, but by 19 to 28 in copper, TiN and AuAl₂, and in an earlier test by 38 in VN."}, "notes": ["The spectrum is that of independent particles, without local fields or spin–orbit coupling. The free electrons' damping isn't calculated, but taken as 0.1 eV. The transitions between bands are smeared by 0.1 eV, and their lifetimes, which would smooth peaks and dips, are left out.", "A reflectance is a flat surface's at normal incidence, and the colour is that of its mirror reflection in daylight. They and ε are means over polarisations. The film is free-standing and has that mean ε, and the sunlight is AM1.5G. The sphere is far smaller than the wavelength, and a value for a range is a mean over photon energy."], "caution": "Some of these results are doubtful; see the notes after them.", "structure": {"cell": {"a": 6.562, "c": 6.366}, "sites": [["Ir", "4f", 0.1546, 0.1546, 0], ["Al", "4c", 0, 0.5, 0], ["Al", "8j", 0.3597, 0.3597, 0.2376]], "relaxed_in": "r²SCAN", "starting_structure": "a guess, made by putting other elements into a known structure and scaling its cell"}, "values": {"unscreened_plasma_energy_of_free_electrons_eV": null, "polarisation_of_plasmon_and_onset": "none, as they are those of the mean ε", "lowest_plasmon_eV": null, "interband_onset_eV": null, "reflectance_percent": {"450 nm": 55, "550 nm": 52, "633 nm": 53, "650 nm": 53}, "permittivity_at_633_nm": {"ε1": 12, "ε2": 24}, "interband_ε2": {"0.5 eV": 1.9, "0.75 eV": 9.1, "1 eV": 14, "1.25 eV": 19, "1.5 eV": 26, "2 eV": 23, "3 eV": 17, "5 eV": 11}, "colour_CIELAB": {"L*": 77, "a*": 1, "b*": -2, "C*": 2}, "sunlight_absorbed_by_an_opaque_piece_percent": 48, "daylight_through_a_10_nm_film_percent": 19, "width_of_hyperbolic_range_eV": 0.0, "absorption_of_a_small_sphere_in_water_um2_per_um3": {"400 to 700 nm": 10, "700 to 1350 nm": 2.3}, "mean_interband_ε2_from_800_to_2500_nm": 15}, "ground_state": {"method": "r²SCAN", "program": "dft", "energy_above_hull_meV_per_atom": 133, "magnetic_order": "none"}, "notes_on_the_results": {"notes": ["In this method it is a semimetal, whose few free carriers depend on how the Fermi level is smeared. Their plasma energy comes out about 0.8 eV (0.8 across c and 1.0 along c), which is too rough to count as a value, and the plasmon gets none either.", "Up to 8 eV, the mean ε₂ of the transitions between bands has a local peak of 26 at 1.5 eV. It is already over 1 at 0.3 eV, the lowest energy that is looked at, so no onset is given.", "At 633 nm, depending on the polarisation, it reflects 50% across c and 60% along c, a contrast of 10 points.", "The absorption of a small sphere of it in water has no strong, clear peak between 0.5 and 5 eV, but rises to 45 μm² per μm³ by 5 eV. The sphere's plasmon needs ε₁ near −3.5 and a small ε₂.", "From 2.45 eV to 3.94 eV, ε₁ is negative for one polarisation and positive for another, and that is the widest of several such stretches. But to count as hyperbolic it has to be larger in size than ε₂ in both, and no such range is 0.05 eV wide. Within that stretch it comes nearest at 2.73 eV, where ε is 5.3 + 25i across c and −3.6 + 18i along c.", "The remaining notes are on the crystal's structure and ground state.", "The crystal lies 133 meV per atom above another structure of this formula, one from the Materials Project in space group P6_3/mmc."]}, "run_times": {"this_property": ["r²SCAN single point with independent-particle optics (16 atoms, 250 k-points, 154 bands, k·p interpolation between the k-points): 2.5 min on 4 vCPUs (Intel Xeon)."]}}